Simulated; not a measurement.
{"formula": "BaPdAg2Ga4", "space_group": "R-3m", "property": "plasma frequency and Fermi velocity", "method": {"name": "r²SCAN", "program": "The DFT code and BoltzTraP2 26.3.1", "known_error": "In our tests on 28 metals, its plasma frequencies missed the measured ones by 13% in the median and were mostly too high, most of all in the magnets Fe and FeSn, at 1.7 and 2.6 times the measured."}, "notes": ["BoltzTraP2 interpolated the bands from 1008 irreducible k-points. The sums over the Fermi surface are at 300 K, without spin–orbit coupling. The plasma frequency is Drude's, unscreened. All electrons are taken to have one mean free path λ, which isn't calculated. Correlations that make electrons heavier are left out."], "values": {"plasma_frequency_eV": 5.11, "rms_fermi_velocity_1e5_m_per_s": 7.06, "resistivity_times_mean_free_path_1e-16_ohm_m2": 14.3, "lowest_plasma_frequency_eV": 2.07, "highest_plasma_frequency_eV": 6.09, "resistivity_times_mean_free_path_along_best_axis_1e-16_ohm_m2": 10.4, "resistivity_times_mean_free_path_along_worst_axis_1e-16_ohm_m2": 57.6}, "structure": {"cell": {"a": 4.403, "c": 29.622}, "sites": [["Ba", "3a", 0, 0, 0], ["Pd", "3b", 0, 0, 0.5], ["Ag", "6c", 0, 0, 0.2317], ["Ga", "6c", 0, 0, 0.1342], ["Ga", "6c", 0, 0, 0.4095]], "relaxed_in": "r²SCAN", "starting_structure": "a calculated one from the Alexandria database"}, "ground_state": {"method": "r²SCAN", "program": "dft", "energy_above_hull_meV_per_atom": 133, "magnetic_order": "none"}, "notes_on_the_results": {"notes": ["The plasma frequency is 6.09 eV in the ab plane and 2.07 along c, with a root mean square of 5.11. On their own k-mesh, these sums have 0.42 states per eV and atom at the Fermi level.", "The resistivity times λ is 10.4 × 10⁻¹⁶ Ω m² in the ab plane and 57.6 along c, with a harmonic mean of 14.3."]}, "run_times": {"this_property": ["r²SCAN single point with band energies (8 atoms, 338 k-points, bands at 60 k-points): 27 s on 4 vCPUs (Intel Xeon).", "r²SCAN single point with band energies, 6 runs (8 atoms, 338 k-points): from 8 s (bands at 144 k-points) to 38 s (bands at 1,008 k-points) on 16 vCPUs, summing to 1.9 min.", "BoltzTraP2, band interpolation and Boltzmann transport, 4 runs (8 atoms, 6 bands): from 8 s (60 irreducible k-points) to 12 s (1,008 irreducible k-points) on 4 vCPUs (AMD EPYC), summing to 37 s.", "Together these used 34 vCPU-minutes."]}}